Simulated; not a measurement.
{"formula": "Sn3Ir2Se3", "space_group": "R-3", "property": "electric field gradients and quadrupole couplings", "method": {"name": "r²SCAN", "program": "dft", "known_error": "These runs use's own PAW data, which differ from the ground state's."}, "notes": ["The gradients are for atoms at rest. Vzz is the tensor's principal value of largest size. A coupling is the size of eQVzz/h, for the isotope's tabulated quadrupole moment Q (Stone, IAEA, INDC(NDS)-0833, 2021). A site's number counts its element's sites in the structure's order.", "Spin–orbit coupling is left out, which can move the gradients at and beside Sn and Ir. In our tests it moved some heavy elements' by next to nothing, and Bi's in Bi₂Se₃ by over half."], "caution": "Some of these results are doubtful; see the notes after them.", "values": {"sites": {"Sn1": {"Vzz_1e21_V_per_m2": -41.4, "asymmetry": 0.53}, "Sn2": {"Vzz_1e21_V_per_m2": -41.2, "asymmetry": 0.52}, "Ir1": {"Vzz_1e21_V_per_m2": -2.49, "asymmetry": 0.0, "Vzz_axis": "along c", "isotope": "191Ir", "quadrupole_coupling_size_MHz": 49.2, "highest_NQR_line_MHz": 24.6}, "Ir2": {"Vzz_1e21_V_per_m2": 2.99, "asymmetry": 0.93, "Vzz_axis": "at 67° to its shortest bond (to Se)", "isotope": "191Ir", "quadrupole_coupling_size_MHz": 59.0, "highest_NQR_line_MHz": 33.5}, "Se1": {"Vzz_1e21_V_per_m2": -6.27, "asymmetry": 0.58}, "Se2": {"Vzz_1e21_V_per_m2": -5.53, "asymmetry": 0.66}}}, "structure": {"cell": {"a": 12.75, "c": 15.641}, "sites": [["Sn", "18f", 0.0103, 0.1716, 0.3395], ["Sn", "18f", 0.0608, 0.6049, 0.6068], ["Ir", "6c", 0, 0, 0.2463], ["Ir", "18f", 0.0004, 0.5002, 0.7549], ["Se", "18f", 0.0173, 0.1813, 0.8344], ["Se", "18f", 0.0523, 0.601, 0.1005]], "relaxed_in": "r²SCAN", "starting_structure": "a calculated one from the Materials Project"}, "ground_state": {"method": "r²SCAN", "program": "dft", "energy_above_hull_meV_per_atom": 0, "magnetic_order": "none"}, "notes_on_the_results": {"notes": ["By Löwdin's projections in the DFT code, Ir1's d orbitals hold 8.12 electrons, and dxy + dx²−y² − (dxz + dyz)/2 − dz² is −0.06, with z along the axis of Vzz; Ir2's d orbitals hold 8.12 electrons, and dxy + dx²−y² − (dxz + dyz)/2 − dz² is +0.07, with z along the axis of Vzz. These counts move charge from anions to cations, so they compare only between sites with like neighbours, and to about 0.03 electron. A positive imbalance makes Vzz more positive, but uneven p orbitals, which aren't counted, often outweigh it.", "The gradient at Ir1 and Ir2 is less sure than the known error says.", "Where the asymmetry is near 1, Vzz's sign and axis say little.", "The remaining notes are on the crystal's structure and ground state.", "At its size, the gap in r²SCAN is typically 20 to 40% too narrow, by our tests, and can be under half the real one."]}, "run_times": {"this_property": ["r²SCAN single point with electric field gradients (32 atoms, 54 k-points): 2.1 min on 4 vCPUs (Intel Xeon).", "r²SCAN single point (32 atoms, 54 k-points): 36 s on 16 vCPUs (AMD EPYC).", "Together these used 18 vCPU-minutes."]}}